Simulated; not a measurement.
{"formula": "La2Pd4ZnP3", "space_group": "P-4m2", "property": "optical response and colour of a metal", "method": {"name": "r²SCAN", "program": "dft", "known_error": "In our tests on 21 metals, its reflectance near 633 nm missed the measured one by 4 percentage points in the median, but by 19 to 28 in copper, TiN and AuAl₂, and in an earlier test by 38 in VN."}, "notes": ["The spectrum is that of independent particles, without local fields or spin–orbit coupling. The free electrons' damping isn't calculated, but taken as 0.1 eV. The transitions between bands are smeared by 0.1 eV, and their lifetimes, which would smooth peaks and dips, are left out.", "A reflectance is a flat surface's at normal incidence, and the colour is that of its mirror reflection in daylight. They and ε are means over polarisations. The film is free-standing and has that mean ε, and the sunlight is AM1.5G. The sphere is far smaller than the wavelength, and a value for a range is a mean over photon energy.", "r²SCAN misplaces the f levels of La, so the transitions from or to them are unreliable.", "The lowest plasmon is taken as the first energy at which ε₁ rises through zero with an ε₂ under 2, or under 5 if that zero is sharp. The strongest peak of energy loss can lie far higher. Over 8 eV ε₁ often grazes zero, so the plasmon can be many eV wide, and another zero could have counted. Its energy hasn't been tested against measurement."], "values": {"unscreened_plasma_energy_of_free_electrons_eV": 3.72, "least_unscreened_plasma_energy_over_polarisations_eV": 2.78, "polarisation_of_plasmon_and_onset": "across c", "lowest_plasmon_eV": 13.69, "interband_onset_eV": null, "reflectance_percent": {"450 nm": 41, "550 nm": 42, "633 nm": 47, "650 nm": 47}, "permittivity_at_633_nm": {"ε1": 0.81, "ε2": 13}, "interband_ε2": {"0.5 eV": 73, "0.75 eV": 32, "1 eV": 19, "1.25 eV": 15, "1.5 eV": 15, "2 eV": 13, "3 eV": 11, "5 eV": 7.3}, "colour_CIELAB": {"L*": 71, "a*": 5, "b*": 2, "C*": 5}, "sunlight_absorbed_by_an_opaque_piece_percent": 49, "daylight_through_a_10_nm_film_percent": 37, "width_of_hyperbolic_range_eV": 0.0, "absorption_of_a_small_sphere_in_water_um2_per_um3": {"400 to 700 nm": 18, "700 to 1350 nm": 8.4}, "mean_interband_ε2_from_800_to_2500_nm": 27}, "structure": {"cell": {"a": 4.26, "c": 9.971}, "sites": [["La", "2g", 0, 0.5, 0.2441], ["Pd", "1a", 0, 0, 0], ["Pd", "1b", 0.5, 0.5, 0], ["Pd", "2g", 0, 0.5, 0.6251], ["Zn", "1c", 0.5, 0.5, 0.5], ["P", "1d", 0, 0, 0.5], ["P", "2g", 0, 0.5, 0.8654]], "relaxed_in": "r²SCAN", "starting_structure": "a calculated one from the Alexandria database"}, "ground_state": {"method": "r²SCAN", "program": "dft", "energy_above_hull_meV_per_atom": 91, "magnetic_order": "none"}, "notes_on_the_results": {"notes": ["The free electrons' plasma energy is 3.72 eV (4.1 across c and 2.8 along c). The plasmon is given for light polarised across c, where the crystal conducts best. That polarisation's ε₁ first rises through zero at 1.26 eV, but with an ε₂ of 14 that is too damped to count as a plasmon. The lowest zero that is sharp, or has little loss, is the plasmon at 13.69 eV.", "Up to 8 eV, the mean ε₂ of the transitions between bands has a local peak of 74 at 0.4 eV. For light polarised across c, the ε₂ of the transitions between bands is already over 1 at 0.3 eV, the lowest energy that is looked at, so no onset is given. A clear window, in which it stays under 1 just above the plasmon, is looked for only where the plasmon lies under 5 eV.", "At 633 nm, by axis, ε is 2.8 + 13i across c and −3.1 + 14i along c. Depending on the polarisation, it reflects 44% across c and 52% along c, a contrast of 9 points by the unrounded values.", "The absorption of a small sphere of it in water has no strong, clear peak between 0.5 and 5 eV, but rises to 52 μm² per μm³ by 5 eV. The sphere's plasmon needs ε₁ near −3.5 and a small ε₂.", "From 1.70 eV to 2.24 eV, ε₁ is negative for one polarisation and positive for another, and that is the widest of several such stretches. But to count as hyperbolic it has to be larger in size than ε₂ in both, and no such range is 0.05 eV wide. Within that stretch it comes nearest at 1.91 eV, where ε is 3.0 + 13i across c and −3.3 + 15i along c."]}, "run_times": {"this_property": ["r²SCAN single point with independent-particle optics (10 atoms, 294 k-points, 147-point k-mesh for the optics, 161 bands, k·p interpolation between the k-points): 86 s on 4 vCPUs (AMD EPYC)."]}}